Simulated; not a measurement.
{"formula": "BaSe", "space_group": "Fm-3m", "property": "the electronic and static permittivities, Born charges and optical vibrations at Γ", "method": {"name": "the dielectric response, starting from the crystal as relaxed in r²SCAN+rVV10", "program": "our DFT code", "run_in": "r²SCAN+rVV10", "as_run": ["Our DFT code calculated the response to a field by perturbation theory in r²SCAN, and the vibrations at Γ from displacements in r²SCAN+rVV10, for the relaxed crystal."], "by_quantity": ["birefringence: r²SCAN, of the electrons alone, at long wavelengths; in size", "electronic permittivity: r²SCAN", "refractive index: r²SCAN, of the electrons alone, at long wavelengths"], "in_general": "Perturbation theory gives the electronic permittivity and, except in most magnets, the Born charges. Where it can't take the ground state's functional, another stands in. Harmonic vibrations give the ions' part. Against measurements, r²SCAN's electronic permittivity was typically 5% off (HSE06's 2%), at worst 31% high or 66% low, and the top frequency 3%. Across 120 crystals, r²SCAN's static permittivity was typically 4% off below 20, and 21% above. Our DFT code gives the electrons' response and force constants. A repeat uses VASP. Our own scripts take slopes where runs give only forces or Berry phases, impose symmetry and sum rules, find the modes, and apply Gonze and Lee's formulas."}, "notes": ["Our DFT code calculated the response to a field by perturbation theory in r²SCAN, and the vibrations at Γ from displacements in r²SCAN+rVV10, for the relaxed crystal."], "values": {"electronic_permittivity": "4.79 (in r²SCAN)", "static_permittivity": 11.9, "refractive_index": "2.189 (in r²SCAN)", "birefringence": "0 (in r²SCAN)", "lowest_optical_vibration_at_Γ_in_cm⁻¹": 111, "highest_vibration_at_Γ_without_the_longitudinal_shift_in_cm⁻¹": 111, "highest_vibration_at_Γ_with_the_longitudinal_shift_in_cm⁻¹": 175}, "structure": {"cell": {"a": 6.608}, "sites": [["Ba", "4a", 0, 0, 0], ["Se", "4b", 0.5, 0.5, 0.5]], "relaxed_in": "r²SCAN+rVV10", "starting_structure": "a measured one from the Crystallography Open Database"}, "notes_on_the_results": {"notes": ["Electronic permittivity ε∞, with the ions held: 4.79. Well below the gap and above the vibrations, the mean gives a refractive index of 2.189.", "Born charges in e, as means over directions: Ba +2.54, Se −2.54.", "Static permittivity, with the ions free and the cell held: 11.9. The ions' part comes from the vibration at 111 cm⁻¹, whose kinetic energy is 63% Se and 37% Ba.", "Optical vibrations at Γ, without the longitudinal shift, in cm⁻¹: 111* (×3). Those marked * are infrared-active. With the field that a long polar wave brings, the highest frequency in any direction is 175 cm⁻¹."]}, "run_times": {"this_calculation": ["Our DFT code, r²SCAN+rVV10 finite-difference Γ-point phonons with their ground state (2 atoms, 6×6×6 k-mesh): 14 s on 4 vCPUs (Intel Xeon).", "Our DFT code, r²SCAN DFPT permittivity and Born charges with their ground state (2 atoms, 6×6×6 k-mesh, 6×6×6 k-mesh for the field's response in a reduced basis): 19 s on 4 vCPUs (Intel Xeon).", "Together these used 2.2 vCPU-minutes."]}}